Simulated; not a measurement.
{"title": "PH₃(g) + Cl* → PH₂* + HCl(g), at a surface Ga atom on GaP(001)-2×4 with mixed dimers", "sort": "exchange with a surface group", "process": "epitaxy on GaP from the vapour, or its doping, pretreatment or contamination", "equation": "PH₃(g) + Cl* → PH₂* + HCl(g)", "surface": "GaP(001)-2×4 with mixed dimers: one Ga–P dimer on a whole layer of paired Ga atoms. It is clean but for the reacting site. The site is the two atoms of one dimer (Ga and P), of which the first bears Cl and the second H. The step takes place at the first of those two atoms. In the equation, * marks a group on the surface.", "molecules": ["phosphine"], "series": [{"series": "exchange with a surface group, as the reaction changes (crystal: GaP; face: (001)-2×4 with mixed dimers; cover of the other sites: none; other atom's group: H; at a surface Ga atom)", "what_changes": "the reaction", "here": "PH₃(g) + Cl* → PH₂* + HCl(g)"}, {"series": "exchange with a surface group, as the crystal changes (reaction: PH₃(g) + Cl* → PH₂* + HCl(g); face: (001)-2×4 with mixed dimers; cover of the other sites: none; other atom's group: H)", "what_changes": "the crystal", "here": "GaP, at a surface Ga atom"}, {"series": "exchange with a surface group, as the face changes (reaction: PH₃(g) + Cl* → PH₂* + HCl(g); crystal: GaP; cover of the other sites: none; other atom's group: H; at a surface Ga atom)", "what_changes": "the face", "here": "(001)-2×4 with mixed dimers"}], "method": {"slab": "The slab has 7 atomic layers, and was built at the bulk's r²SCAN+rVV10 lattice constants. Its lowest two layers are held, as is the underside's ending of H on three dangling bonds in four. The top's reconstruction and cover were chosen, and weren't tested against others. For this record DFT relaxed all but the 56 held atoms of the slab's 126 (Ga₅₀P₅₀H₂₅Cl), in a periodic cell of 15.38 by 15.38 Å at 90° (2.36 nm²) that is 25 Å high. Any DFT that went into making the slab beforehand, as for its lattice constants, was done in our DFT code, another plane-wave PAW code.", "dft": "Plane-wave PAW DFT in VASP 6.6.1, with a cutoff of 500 eV, the single k-point (0.25, 0.25), Gaussian smearing of 0.02 eV and a dipole correction. Each gas is one molecule in a box, at the same cutoff. The PAW datasets are VASP's Cl_h, Ga_d, H_GW and P_h, whose projectors are applied in real space on slabs. Structures were converged on r²SCAN+rVV10's own forces, to 0.03 eV/Å unless a doubt says otherwise, by our optimiser, in which a learned potential only chooses the next point. Each energy is then a single point from a fresh start, with its total moment held at a whole number. Where a closed shell on a slab had orbitals that polarise easily, or a narrow gap, a start with opposed moments was tried too, and a triplet if that won, if the gap was narrow or, in r²SCAN+rVV10, if one atom had filled and empty levels close together. A molecule with a small gap was tried at other total moments. Other methods began from r²SCAN+rVV10's moments, and on a slab kept an open shell's total. The lowest state is given, and that search can miss a lower one. The values in HSE06-D3(BJ), rev-vdW-DF2 and RPBE are such single points on r²SCAN+rVV10's structures, and not those methods' own minima or saddles. RPBE has no dispersion term, so can put a state that dispersion binds, as it does a large adsorbed molecule, far too high. Short launches in RPBE start each run, seed its spins, and print the charges of r²SCAN+rVV10's orbitals, which they then hold still. Their energies and forces, of which VASP can warn, aren't used.", "search": "Paths were searched with the potential PET-MAD (PET-MAD-S 1.6, learned from r²SCAN without spin), with D3(BJ) added. From 1 choice of reacting atoms it relaxed 112 poses with the bonds half made, tried to climb from 18 of them to saddles, and drove the bonds from 10 other starts, and found 13 paths, repeats included. 3 of the lowest paths were then tried in DFT. The record gives one that runs downhill from the gas if there is one, and otherwise the lowest, preferring those without side reactions. Each saddle has a negative curvature in DFT, and was followed down on both sides. A lower path, or another reaction altogether, may exist. Any barrier between the gas and the path's start wasn't searched for in DFT.", "zero_point_terms": "They are harmonic, from the vibrations of 10 atoms at and around the reacting bonds, with all the others held. Each is for r²SCAN+rVV10's own states, and needn't suit a method whose value is between others. DFT's are from central differences of 0.03 Å, which soften the turning of an X–H, so that a free H₂'s or HF's reads up to about 200i cm⁻¹. "}, "known_errors": ["This sort of step hasn't been checked against measurements. Where 17 of our saddles' energies from the gas were set against experiments, mostly for small molecules on silicon and metals, r²SCAN+rVV10 was off by 0.38 eV on average (70% of their mean size), and too low in 16. On the same structures the error was 0.30 eV (55%) in rev-vdW-DF2, 0.28 eV (51%) in RPBE. These checks, and any counts of repeated searches, are from calculations in our DFT code, another code. On our DFT code's structures for 81 cases, VASP's barriers and energies differed from that code's by a mean 0.016 eV in r²SCAN+rVV10 (1.4% of their mean size), by 0.009 eV or less in HSE06-D3(BJ) and RPBE (under 1%), and by 0.031 eV in rev-vdW-DF2 (3%). In the 38 quickest of 64 cases that were repeated whole, r²SCAN+rVV10's values differed by a median 0.013 eV (1%). But three of those searches ended with another path or site, and had values up to fourfold, or 1.5 eV, apart.", "In 94 random steps of this kind, a second search with two to four times the tries found a path more than 0.1 eV lower, or one with no barrier, in 6, where barriers averaged 1.0 eV. Six slower ones hadn't ended, and neither search can find a mechanism that wasn't among its routes.", "In our DFT code, a finer k-mesh moved barriers and reaction energies by under 0.01 eV on average (under 1%), and by 0.17 eV at most.", "Energies are electronic ones, extrapolated to no smearing, with no zero-point, thermal or entropy terms and no spin–orbit coupling. They hold for this slab and coverage, and the slab's size wasn't varied for this case."], "doubts": ["Some of these results are doubtful; see the notes after them."], "reacting_bonds": {"site_and_mechanism": "the molecule's H atom bonds to the surface group's Cl atom, and the rest of the molecule stays on the surface", "bonds_to_form": ["H128–Cl126"], "bonds_to_break": ["P127–H128"], "pairs_that_the_search_drew_together": ["P127–Ga2"], "bonds_free_to_break_or_stay": ["Ga2–Cl126"]}, "outcome": "One saddle was found on the path. The path's largest rise is from the adsorbed complex to the products apart.", "values": [{"quantity": "barrier", "definition": "The energy of the saddle less that of the adsorbed complex. The path itself starts 0.04 eV above the latter, and no barrier between those two was calculated.", "eV": {"r²SCAN+rVV10": 1.27, "HSE06-D3(BJ)": 1.27, "rev-vdW-DF2": 1.18, "RPBE": 1.22}, "agreement": "The slab's 3 methods with dispersion span 0.09 eV, or 7% of r²SCAN+rVV10's value.", "zero_point_term_to_add_eV": {"r²SCAN+rVV10": -0.08}}, {"quantity": "saddle's energy from the gas", "definition": "The energy of the saddle less that of the reactants apart. It's negative where the saddle lies below the gas's level.", "eV": {"r²SCAN+rVV10": 0.52, "HSE06-D3(BJ)": 0.43, "rev-vdW-DF2": 0.55, "RPBE": 1.01}, "agreement": "The slab's 3 methods with dispersion agree on the sign, and span 0.12 eV, or 23% of r²SCAN+rVV10's value. RPBE, without dispersion, has the same sign as r²SCAN+rVV10.", "zero_point_term_to_add_eV": {"r²SCAN+rVV10": -0.02}}, {"quantity": "reverse barrier", "definition": "The energy of the saddle less that of the path's end.", "eV": {"r²SCAN+rVV10": 0.11, "HSE06-D3(BJ)": 0.16, "rev-vdW-DF2": 0.13, "RPBE": 0.28}, "agreement": "The slab's 3 methods with dispersion span 0.05 eV, or 45% of r²SCAN+rVV10's value.", "zero_point_term_to_add_eV": {"r²SCAN+rVV10": -0.01}}, {"quantity": "largest rise", "definition": "Each method's own largest rise from one state to a later one, between the reactants and the products, among the states that it calculated. In r²SCAN+rVV10 it's from the adsorbed complex to the products apart.", "eV": {"r²SCAN+rVV10": 1.41, "HSE06-D3(BJ)": 1.39, "rev-vdW-DF2": 1.29, "RPBE": 1.22}, "agreement": "The slab's 3 methods with dispersion span 0.12 eV, or 9% of r²SCAN+rVV10's value.", "zero_point_term_to_add_eV": {"r²SCAN+rVV10": -0.1}}, {"quantity": "adsorption energy", "definition": "The energy of the adsorbed complex less that of the reactants apart. It's negative where the gas binds, before it reacts. Only places near the reacting sites were searched.", "eV": {"r²SCAN+rVV10": -0.75, "HSE06-D3(BJ)": -0.84, "rev-vdW-DF2": -0.63, "RPBE": -0.21}, "agreement": "The slab's 3 methods with dispersion agree on the sign, and span 0.21 eV, or 28% of r²SCAN+rVV10's value. RPBE, without dispersion, has the same sign as r²SCAN+rVV10.", "zero_point_term_to_add_eV": {"r²SCAN+rVV10": 0.07}}, {"quantity": "reaction energy", "definition": "The energy of the products apart less that of the reactants apart. It's negative where the step releases energy. The surface after was relaxed from this path's end, and may not be in its lowest form.", "eV": {"r²SCAN+rVV10": 0.65, "HSE06-D3(BJ)": 0.55, "rev-vdW-DF2": 0.66, "RPBE": 0.81}, "agreement": "The slab's 3 methods with dispersion agree on the sign, and span 0.11 eV, or 17% of r²SCAN+rVV10's value. RPBE, without dispersion, has the same sign as r²SCAN+rVV10.", "zero_point_term_to_add_eV": {"r²SCAN+rVV10": -0.03}}, {"quantity": "reaction energy before anything leaves", "definition": "The energy of the path's end less that of the reactants apart.", "eV": {"r²SCAN+rVV10": 0.41, "HSE06-D3(BJ)": 0.27, "rev-vdW-DF2": 0.42, "RPBE": 0.72}, "agreement": "The slab's 3 methods with dispersion agree on the sign, and span 0.15 eV, or 37% of r²SCAN+rVV10's value. RPBE, without dispersion, has the same sign as r²SCAN+rVV10.", "zero_point_term_to_add_eV": {"r²SCAN+rVV10": 0.0}}, {"quantity": "desorption energy of what leaves", "definition": "The energy of the products apart less that of the path's end. It includes the surface's relaxation afterwards, and no barrier to it was searched for.", "eV": {"r²SCAN+rVV10": 0.24, "HSE06-D3(BJ)": 0.28, "rev-vdW-DF2": 0.24, "RPBE": 0.09}, "agreement": "The slab's 3 methods with dispersion agree on the sign, and span 0.04 eV, or 17% of r²SCAN+rVV10's value. RPBE, without dispersion, has the same sign as r²SCAN+rVV10.", "zero_point_term_to_add_eV": {"r²SCAN+rVV10": -0.03}}], "rate_constants": {"about": "log₁₀ of rates in s⁻¹ over one saddle at one site, by harmonic transition-state theory. Each takes its method's energies, and r²SCAN+rVV10's quantum vibrations of the atoms that the zero-point terms cover, with those under 50 cm⁻¹ raised to that. The spread is that of the methods with dispersion. It isn't the whole error, since tunnelling, other paths, anharmonic motion and the other atoms' entropy are left out. None is given where a barrier is too low for the theory, or from a molecule that the method binds by under 3kT. They haven't been checked against measurements, and aren't rates of growth or etching.", "tables": [{"of": "From the gas over the saddle. It's for a free site and an ideal gas at 1 Torr, and holds while adsorbed molecules mostly desorb again. None is given where they would mostly fill the site. The products lie above this saddle, so the whole step can be far slower.", "rates": [{"celsius": 400, "log10_per_second": {"r²SCAN+rVV10": -1.5, "HSE06-D3(BJ)": -0.8, "rev-vdW-DF2": -1.8, "RPBE": -5.2}, "spread_in_decades": 1.0}, {"celsius": 550, "log10_per_second": {"r²SCAN+rVV10": -0.7, "HSE06-D3(BJ)": -0.2, "rev-vdW-DF2": -0.9, "RPBE": -3.7}, "spread_in_decades": 0.7}, {"celsius": 700, "log10_per_second": {"r²SCAN+rVV10": -0.1, "HSE06-D3(BJ)": 0.3, "rev-vdW-DF2": -0.3, "RPBE": -2.7}, "spread_in_decades": 0.6}]}, {"of": "From the adsorbed complex over the saddle. The molecule can desorb instead, so this doesn't rank gases by how readily they react. The products lie above this saddle, so the whole step can be far slower.", "rates": [{"celsius": 400, "log10_per_second": {"r²SCAN+rVV10": 3.3, "HSE06-D3(BJ)": 3.3, "rev-vdW-DF2": 4.0, "RPBE": null}, "spread_in_decades": 0.7}, {"celsius": 550, "log10_per_second": {"r²SCAN+rVV10": 5.0, "HSE06-D3(BJ)": 5.0, "rev-vdW-DF2": 5.5, "RPBE": null}, "spread_in_decades": 0.5}, {"celsius": 700, "log10_per_second": {"r²SCAN+rVV10": 6.1, "HSE06-D3(BJ)": 6.1, "rev-vdW-DF2": 6.5, "RPBE": null}, "spread_in_decades": 0.4}]}, {"of": "Backwards from the path's end over the saddle. The molecule can desorb instead, so this doesn't rank gases by how readily they react.", "rates": [{"celsius": 400, "log10_per_second": {"r²SCAN+rVV10": 11.1, "HSE06-D3(BJ)": 10.7, "rev-vdW-DF2": 10.9, "RPBE": null}, "spread_in_decades": 0.4}, {"celsius": 550, "log10_per_second": {"r²SCAN+rVV10": null, "HSE06-D3(BJ)": 10.9, "rev-vdW-DF2": null, "RPBE": null}}]}]}, "notes": ["A separate search over sites and conformers found no product of this equation alone that lies more than 0.05 eV below this path's.", "HSE06-D3(BJ)'s exact exchange is on VASP's coarser grid (PRECFOCK = Fast). "], "states": {"about": "All of these are r²SCAN+rVV10's, unless a key names another method. An atom's number is its place in the cell, and a bonded neighbour is any atom within about 1.3 times the sum of the covalent radii, which at a saddle can be a mere contact. Energies count from the surface before the step, with any arriving gas far away. An imaginary wavenumber is from DFT's curvature along a direction that the optimiser's model gave, so its size is roughly a lower limit. Stiff vibrations are the harmonic ones above 1300 cm⁻¹, of the atoms around the reacting bonds alone. A slab's gap and edges are those of the whole thin slab at its k-points, surface states and underside included, so they aren't the material's own. Those points omit Γ, so they can overstate even the slab's gap, and serve only to compare states. Where a molecule has no bound empty level, its LUMO is a state of its box. The dipole is the whole cell's, and is positive where its positive end is on top. Bader's charges are from VASP's smooth valence density, in basins that critic2 found, and in tests lay up to 0.23 e from those of our DFT code (about 6% of Si's, and 10% of H's). ", "in_order": [{"state": "the surface before the step", "is": "a minimum", "lengths_Å": {"Ga2–Cl126": 2.19}, "stiff_vibrations_per_cm": [2404], "bonded_neighbours_Å": {"Ga2": "Cl126 2.19, Ga11 2.52, Ga10 2.52, P3 2.52", "Cl126": "Ga2 2.19"}, "bader_charges_e": {"Ga2": 0.7, "Cl126": -0.63}, "gap_eV": {"r²SCAN+rVV10": 1.47, "HSE06-D3(BJ)": 1.93}, "band_edges_from_the_vacuum_eV": {"r²SCAN+rVV10": {"highest_filled": -5.22, "lowest_empty": -3.76}, "HSE06-D3(BJ)": {"highest_filled": -5.4, "lowest_empty": -3.47}}, "dipole_e_Å": -0.71}, {"state": "the arriving gas", "is": "a molecule of PH₃", "lengths_Å": {"P127–H128": 1.42}, "stiff_vibrations_per_cm": [2391, 2400, 2401], "bonded_neighbours_Å": {"P127": "H128 1.42, H130 1.42, H129 1.42", "H128": "P127 1.42"}, "bader_charges_e": {"P127": 1.35, "H128": -0.45}, "homo_lumo_gap_eV": {"r²SCAN+rVV10": 6.75, "HSE06-D3(BJ)": 6.92}}, {"state": "the adsorbed complex", "is": "a minimum off the path, the lowest that was found with the gas whole, which may lie at another site", "energy_eV": -0.75, "lengths_Å": {"P127–H128": 1.41, "P127–Ga13": 2.49, "P127–P29": 3.56}, "stiff_vibrations_per_cm": [2400, 2423, 2440, 2453], "bonded_neighbours_Å": {"Ga13": "P29 2.42, P33 2.42, P127 2.49, Ga14 2.59", "P29": "Ga9 2.40, Ga46 2.40, Ga13 2.42, Ga45 2.44", "P127": "H128 1.41, H129 1.41, H130 1.41, Ga13 2.49", "H128": "P127 1.41"}, "bader_charges_e": {"Ga13": 0.55, "P29": -0.92, "P127": 1.39, "H128": -0.41, "sum over the atoms from the gas": 0.14}, "gap_eV": {"r²SCAN+rVV10": 1.47, "HSE06-D3(BJ)": 1.93}, "dipole_e_Å": -0.33, "other_bonds_since_the_reactants": "Ga13–P127 formed"}, {"state": "the path's start", "is": "a minimum", "energy_eV": -0.71, "lengths_Å": {"H128–Cl126": 5.41, "P127–H128": 1.41, "P127–Ga2": 5.74, "Ga2–Cl126": 2.21}, "other_bonds_since_the_reactants": "Ga12–P127 formed"}, {"state": "the saddle", "is": "a saddle", "energy_eV": 0.52, "lengths_Å": {"H128–Cl126": 1.38, "P127–H128": 2.11, "P127–Ga2": 4.78, "Ga2–Cl126": 2.84}, "angles_deg": {"P127–H128–Cl126": 171, "Ga2–Cl126–H128": 100}, "stiff_vibrations_per_cm": [1659, 2346, 2384, 2396], "bonded_neighbours_Å": {"Ga2": "Ga11 2.47, Ga10 2.55, P3 2.50", "Cl126": "H128 1.38", "P127": "H129 1.42, H130 1.42, Ga12 2.38", "H128": "Cl126 1.38"}, "bader_charges_e": {"Ga2": 0.44, "Cl126": -0.46, "P127": 0.58, "H128": 0.34}, "gap_eV": {"r²SCAN+rVV10": 1.43, "HSE06-D3(BJ)": 1.87}, "dipole_e_Å": -0.28, "other_bonds_since_the_reactants": "Ga12–P127 formed"}, {"state": "the path's end", "is": "a minimum", "energy_eV": 0.41, "lengths_Å": {"H128–Cl126": 1.31, "P127–H128": 2.24, "P127–Ga2": 6.09, "Ga2–Cl126": 4.55}, "stiff_vibrations_per_cm": [2367, 2387, 2393, 2437], "bonded_neighbours_Å": {"Ga2": "Ga11 2.51, Ga10 2.52, P3 2.51", "Cl126": "H128 1.31", "P127": "H129 1.42, H130 1.42, Ga12 2.35", "H128": "Cl126 1.31"}, "bader_charges_e": {"Ga2": 0.37, "Cl126": -0.4, "P127": 0.58, "H128": 0.32}, "gap_eV": {"r²SCAN+rVV10": 1.41, "HSE06-D3(BJ)": 1.85}, "dipole_e_Å": -0.53, "other_bonds_since_the_reactants": "Ga12–P127 formed"}, {"state": "the surface after the step", "is": "a minimum", "lengths_Å": {"P127–Ga2": 6.25}, "stiff_vibrations_per_cm": [2344, 2359, 2388], "bonded_neighbours_Å": {"Ga2": "P3 2.50, Ga11 2.51, Ga10 2.52", "P127": "H129 1.42, H130 1.42, Ga12 2.35"}, "bader_charges_e": {"Ga2": 0.35, "P127": 0.59}, "gap_eV": {"r²SCAN+rVV10": 1.4, "HSE06-D3(BJ)": 1.84}, "band_edges_from_the_vacuum_eV": {"r²SCAN+rVV10": {"highest_filled": -4.9, "lowest_empty": -3.49}, "HSE06-D3(BJ)": {"highest_filled": -5.06, "lowest_empty": -3.22}}, "dipole_e_Å": -0.27, "other_bonds_since_the_reactants": "Ga12–P127 formed"}, {"state": "the leaving gas", "is": "a molecule of HCl", "lengths_Å": {"H128–Cl126": 1.28}, "stiff_vibrations_per_cm": [2975], "bonded_neighbours_Å": {"Cl126": "H128 1.28", "H128": "Cl126 1.28"}, "bader_charges_e": {"Cl126": -0.29, "H128": 0.29}, "homo_lumo_gap_eV": {"r²SCAN+rVV10": 7.8, "HSE06-D3(BJ)": 8.31}}]}, "structures": {"about": "Positions in Å of the reacting groups and the atoms that hold them, with the vacuum along +z. The slab is periodic in its plane, so two bonded atoms may be printed a cell apart. The minima and saddles are r²SCAN+rVV10's.", "the path's start": "Ga2 7.84 6.45 15.13; P3 7.76 8.96 14.86; Ga10 5.75 5.81 13.86; Ga11 9.87 5.84 13.78; Ga12 12.42 5.77 13.56; Cl126 7.93 6.23 17.33; P127 13.50 5.76 15.81; H128 13.07 4.70 16.63; H129 13.08 6.84 16.62; H130 14.87 5.76 16.15", "the saddle": "Ga2 7.94 6.46 14.79; P3 7.80 8.96 14.84; Ga10 5.67 5.78 13.87; Ga11 10.00 5.84 13.58; Ga12 12.50 5.76 13.76; Cl126 9.24 6.24 17.31; P127 12.51 6.00 16.13; H128 10.54 6.02 16.89; H129 12.57 7.42 16.05; H130 13.76 5.86 16.79", "the path's end": "Ga2 7.90 6.48 14.69; P3 7.78 8.98 14.82; Ga10 5.65 5.80 13.80; Ga11 10.14 5.82 13.77; Ga12 12.68 5.76 13.81; Cl126 10.99 5.56 17.90; P127 13.82 5.66 15.87; H128 12.16 5.33 17.34; H129 13.91 7.06 16.06; H130 15.15 5.51 15.40"}, "notes_on_the_results": {"doubts": ["In the adsorbed complex, from which the barrier counts, the gas is bonded to Ga13 and not to the reacting site. By the saddle that hold has given way to Ga12–P127, and the value includes that change."]}, "run_times": ["relaxations with the learned potential PET-MAD and D3(BJ) (126 atoms): 53 s on 8 vCPUs (AMD EPYC).", "search for the step's paths with the learned potential PET-MAD and D3(BJ) (130 atoms): 3,915 s on 16 vCPUs (AMD EPYC).", "r²SCAN+rVV10 relaxation in VASP, with the learned potential PET-MAD choosing the steps, 8 runs (126 to 130 atoms): 922 to 2,687 s each on 32 vCPUs (AMD EPYC, Intel Xeon).", "r²SCAN+rVV10 single point in VASP, after a rough start in RPBE, 11 runs (126 to 130 atoms): 580 to 1,301 s each on 32 vCPUs (AMD EPYC, Intel Xeon).", "r²SCAN+rVV10 relaxation of a molecule in VASP, with the learned potential PET-MAD choosing the steps, 2 runs (2 to 4 atoms): 49 to 144 s each on 8 vCPUs (AMD EPYC, Intel Xeon).", "r²SCAN+rVV10 single point of a molecule in VASP, after a rough start in RPBE, 2 runs (2 to 4 atoms): 72 to 100 s each on 8 vCPUs (AMD EPYC, Intel Xeon).", "r²SCAN+rVV10 search for saddles and their ends in VASP, with the learned potential PET-MAD choosing the steps (130 atoms): 26,355 s on 32 vCPUs (AMD EPYC).", "rev-vdW-DF2 single point of a molecule in VASP, after a rough start in RPBE, 2 runs (2 to 4 atoms): 37 to 47 s each on 8 vCPUs (AMD EPYC, Intel Xeon).", "RPBE single point of a molecule in VASP, after a rough start in RPBE, 2 runs (2 to 4 atoms): 17 to 21 s each on 8 vCPUs (AMD EPYC, Intel Xeon).", "HSE06-D3(BJ) single point of a molecule in VASP, after a rough start in RPBE, 2 runs (2 to 4 atoms): 22 to 37 s each on 8 vCPUs (AMD EPYC, Intel Xeon).", "rev-vdW-DF2 single point in VASP, after a rough start in RPBE, 5 runs (126 to 130 atoms): 560 to 957 s each on 16 vCPUs (AMD EPYC, Intel Xeon).", "RPBE single point in VASP, after a rough start in RPBE, 5 runs (126 to 130 atoms): 503 to 767 s each on 16 vCPUs (AMD EPYC, Intel Xeon).", "HSE06-D3(BJ) single point in VASP, after a rough start in RPBE, 5 runs (126 to 130 atoms): 2,134 to 4,396 s each on 32 vCPUs (AMD EPYC).", "r²SCAN+rVV10 force constants by finite differences in VASP, 5 runs (126 to 130 atoms): 11,897 to 25,072 s each on 32 vCPUs (AMD EPYC, Intel Xeon).", "r²SCAN+rVV10 force constants by finite differences in VASP, 2 runs (2 to 4 atoms): 319 to 666 s each on 8 vCPUs (AMD EPYC, Intel Xeon).", "search for the lowest product with the learned potential PET-MAD and D3(BJ) (130 atoms): 176 s on 16 vCPUs (Intel Xeon)."]}